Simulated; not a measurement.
{"series": "Al(CH3)2* + RhF6* → Al(CH3)2F* + RhF5*, on the clean faces of conductors", "what_changes": "the face", "about": "These values are gathered from the members' own records, and the series may have further members that aren't given here. A pair of members is compared in the methods that have both. The methods disagree on it if two put it in opposite orders, each by more than any stated margin, and it's otherwise too close to tell if one is within that margin. Signs are counted likewise. A percentage is null where the mean size is within the margin. Agreement between methods doesn't show that they're right.", "quantities": [{"quantity": "the reaction's energy, in eV", "methods_and_checks": ["Plane-wave PAW DFT. rev-vdW-DF2 made the structures and vibrations, from starts that learned potentials proposed, and r²SCAN+rVV10, optB88-vdW and RPBE are single points on those structures. optB88-vdW is close kin to rev-vdW-DF2, so their agreement shows little, and RPBE has no dispersion, so it binds large fragments too weakly. A star marks what is adsorbed. Each fragment is alone in its cell on a clean face, where a film that grows is crowded and rough. Energies are electronic, with no zero-point energy unless they say so. Against 9 binding energies of H, O and small molecules on Ru, Rh and Ir, derived from measurements, the mean absolute error was 0.33 eV (29% of the mean size) in rev-vdW-DF2, 0.49 (43%) in r²SCAN+rVV10, 0.33 (29%) in optB88-vdW and 0.29 (25%) in RPBE. In rev-vdW-DF2, all of them were too strong. RPBE's error is mostly that of NH₃ and two alkanes, which it binds too weakly or not at all. In rev-vdW-DF2, 7 differences between them of over 0.2 eV (0.61 on average) were 25% off, and 100% had the right sign. So rev-vdW-DF2 missed our pass mark (0.2 eV and 25%, with differences under 50% off and 85% right in sign). Trends between faces are barely tested. No measured case had a halogen, a precursor or a large ligand, or was on Mo or a compound. In all 26 whole reactions that were checked against tabulated enthalpies (of metal halides, carbonyls and RuO₄), all four methods put the way from the gaseous precursor to the film too far uphill, by a mean 1.6 to 1.9 eV a molecule (47% to 57% of the mean size). Their spread doesn't show this error, and how it's shared among the steps is unknown."], "members": [{"member": "Rh(111)", "note": "RhF6* is taken as it lands from the gas, with no full bond from its Rh to the slab. A form with one may be much lower, and may be the one in which it lands on another face. RhF6* has a moment, but r²SCAN+rVV10 would make the whole slab a magnet. So that method ran without spin, and its energy includes rev-vdW-DF2's change with spin, of -0.07 eV.", "rev-vdW-DF2": -2.58, "r²SCAN+rVV10": -3.04, "optB88-vdW": -2.51, "RPBE": -1.92}, {"member": "RhAl(110)", "note": "RhF6* is taken as it lands from the gas, with no full bond from its Rh to the slab. A form with one may be much lower, and may be the one in which it lands on another face.", "rev-vdW-DF2": -4.16, "r²SCAN+rVV10": -4.37, "optB88-vdW": -4.32, "RPBE": -3.98}], "agreement": {"margin": 0.05, "all methods but RPBE": {"on_each_member's_sign": {"agree": 2, "disagree": 0}, "on_each_pair's_order": {"agree": 1, "disagree": 0}}, "all methods": {"on_each_member's_sign": {"agree": 2, "disagree": 0}, "on_each_pair's_order": {"agree": 1, "disagree": 0}}, "r²SCAN+rVV10 against rev-vdW-DF2": {"on_each_member's_sign": {"agree": 2, "disagree": 0}, "on_each_pair's_order": {"agree": 1, "disagree": 0}, "mean_difference": -0.335, "mean_absolute_difference_as_percent_of_the_mean_size": 9.9, "mean_absolute_difference_in_changes_between_members_as_percent_of_their_mean_size": 15.8}, "optB88-vdW against rev-vdW-DF2": {"on_each_member's_sign": {"agree": 2, "disagree": 0}, "on_each_pair's_order": {"agree": 1, "disagree": 0}, "mean_difference": -0.045, "mean_absolute_difference_as_percent_of_the_mean_size": 3.4, "mean_absolute_difference_in_changes_between_members_as_percent_of_their_mean_size": 14.6}, "RPBE against rev-vdW-DF2": {"on_each_member's_sign": {"agree": 2, "disagree": 0}, "on_each_pair's_order": {"agree": 1, "disagree": 0}, "mean_difference": 0.42, "mean_absolute_difference_as_percent_of_the_mean_size": 12.5, "mean_absolute_difference_in_changes_between_members_as_percent_of_their_mean_size": 30.4}}}, {"quantity": "the barrier, as the rise from the reactants to the highest of them, the top and the products, in eV", "methods_and_checks": ["Plane-wave PAW DFT. rev-vdW-DF2 made the structures and vibrations, from starts that learned potentials proposed, and r²SCAN+rVV10, optB88-vdW and RPBE are single points on those structures. optB88-vdW is close kin to rev-vdW-DF2, so their agreement shows little, and RPBE has no dispersion, so it binds large fragments too weakly. A star marks what is adsorbed. Each fragment is alone in its cell on a clean face, where a film that grows is crowded and rough. Energies are electronic, with no zero-point energy unless they say so. Against 15 barriers of small molecules on Ru, Rh, Ir and NiAl, derived from measurements (three are those of functionals that match molecular beams, one of them RPBE), the mean absolute error was 0.41 eV (46% of the mean size) in rev-vdW-DF2, 0.50 (55%) in r²SCAN+rVV10, 0.35 (39%) in optB88-vdW and 0.16 (18%) in RPBE. On average rev-vdW-DF2 put the 7 from the gas 0.56 eV (77%) too low, the 5 splittings on the surface 0.29 eV (31%) too low and the 3 recombinations 0.28 eV (22%) too high. In rev-vdW-DF2, 29 differences between them of over 0.2 eV (0.87 on average) were 58% off, and 86% had the right sign. So rev-vdW-DF2 missed our pass mark (0.2 eV and 25%, with differences under 50% off and 85% right in sign). RPBE met it. Trends between faces are barely tested. No measured case had a halogen, a precursor or a large ligand, or was on Mo or a silicide. In all 26 whole reactions that were checked against tabulated enthalpies (of metal halides, carbonyls and RuO₄), all four methods put the way from the gaseous precursor to the film too far uphill, by a mean 1.6 to 1.9 eV a molecule (47% to 57% of the mean size). Their spread doesn't show this error, and how it's shared among the steps is unknown."], "members": [{"member": "Rh(111)", "note": "RhF6* is taken as it lands from the gas, with no full bond from its Rh to the slab. A form with one may be much lower, and may be the one in which it lands on another face. RhF6* has a moment, but r²SCAN+rVV10 would make the whole slab a magnet. So that method ran without spin, and its energy includes rev-vdW-DF2's change with spin, of -0.07 eV. The minimum just before the top, with the reactants side by side, lies 0.12 eV below them apart, so the barrier from there is that much higher.", "rev-vdW-DF2": 0.0, "r²SCAN+rVV10": 0.0, "optB88-vdW": 0.0, "RPBE": 0.47}, {"member": "RhAl(110)", "note": "On the lowest proposed path DFT couldn't converge this step's saddle, so the barrier is only an estimate, which may be too high or too low. RhF6* is taken as it lands from the gas, with no full bond from its Rh to the slab. A form with one may be much lower, and may be the one in which it lands on another face. ", "rev-vdW-DF2": 0.0, "r²SCAN+rVV10": 0.0, "optB88-vdW": 0.0, "RPBE": 0.0}], "agreement": {"margin": 0.05, "all methods but RPBE": {"on_each_member's_sign": {"agree": 0, "disagree": 0, "too_close_to_tell": 2}, "on_each_pair's_order": {"agree": 0, "disagree": 0, "too_close_to_tell": 1}}, "all methods": {"on_each_member's_sign": {"agree": 0, "disagree": 0, "too_close_to_tell": 2}, "on_each_pair's_order": {"agree": 0, "disagree": 0, "too_close_to_tell": 1}}, "r²SCAN+rVV10 against rev-vdW-DF2": {"on_each_member's_sign": {"agree": 0, "disagree": 0, "too_close_to_tell": 2}, "on_each_pair's_order": {"agree": 0, "disagree": 0, "too_close_to_tell": 1}, "mean_difference": 0.0, "mean_absolute_difference_as_percent_of_the_mean_size": null, "mean_absolute_difference_in_changes_between_members_as_percent_of_their_mean_size": null}, "optB88-vdW against rev-vdW-DF2": {"on_each_member's_sign": {"agree": 0, "disagree": 0, "too_close_to_tell": 2}, "on_each_pair's_order": {"agree": 0, "disagree": 0, "too_close_to_tell": 1}, "mean_difference": 0.0, "mean_absolute_difference_as_percent_of_the_mean_size": null, "mean_absolute_difference_in_changes_between_members_as_percent_of_their_mean_size": null}, "RPBE against rev-vdW-DF2": {"on_each_member's_sign": {"agree": 0, "disagree": 0, "too_close_to_tell": 2}, "on_each_pair's_order": {"agree": 0, "disagree": 0, "too_close_to_tell": 1}, "mean_difference": 0.235, "mean_absolute_difference_as_percent_of_the_mean_size": null, "mean_absolute_difference_in_changes_between_members_as_percent_of_their_mean_size": null}}}]}